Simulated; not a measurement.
{"formula": "LaYSc3", "space_group": "C2/m", "property": "magnetic ground state among collinear orders", "method": {"name": "r²SCAN", "program": "dft", "known_error": "On metals with no moment on V to Ni or in an f shell in our tests, it told rightly whether a magnet has a net moment or is an antiferromagnet in 4 of 7, gave moments to 7 of 18 that have no magnetic order, and made weak magnets' moments several times too large. Its competing phases and elements may have used any of our builds. Put on one zero, their energies agreed within 0.13 meV per atom in nine of ten, but about one magnetic run in fifty ended in another state."}, "notes": ["The moments are spins alone, and a site's is that within a sphere whose radius is about 0.4 of its atom's shortest bond."], "caution": "Some of these results are doubtful; see the notes after them.", "values": {"magnetic_order": "ferromagnetic", "kind_of_order_is_decided_in_this_method": false, "net_moment_μB_per_formula_unit": 0.2, "magnetisation_T": 0.016, "site_moments_μB": {"Y": 0.09}, "spin_polarisation_at_fermi_level_percent": -6, "list_of_orders": [{"order": "parallel spins", "energy_meV_per_magnetic_atom": 0}, {"order": "no moments", "energy_meV_per_magnetic_atom": 2.3}]}, "structure": {"cell": {"a": 16.145, "b": 5.424, "c": 6.666, "beta": 82.11}, "sites": [["La", "4i", 0.1172, 0, 0.0631], ["Y", "4i", 0.2998, 0, 0.6361], ["Sc", "4i", 0.0909, 0, 0.5693], ["Sc", "4i", 0.315, 0, 0.1508], ["Sc", "4i", 0.4998, 0, 0.2599]], "relaxed_in": "r²SCAN", "starting_structure": "a calculated one from the Alexandria database"}, "ground_state": {"method": "r²SCAN", "program": "dft", "energy_above_hull_meV_per_atom": 103}, "notes_on_the_results": {"notes": ["By their coarse meshes of k-points, the list's energies can be several meV off.", "The polarisation is averaged over about 0.1 eV, and is negative since it favours the minority spin.", "The crystal's relaxation moved far from the starting structure.", "The magnetic order is undecided, since the lowest states are too close to rank with confidence. The values are for one of them. DFT often gives a metal weak moments that the real one lacks, so this one's may not be real.", "This is the lowest state found from 11 collinear starts. The list's distances and energies, per Y, are from rougher runs with fewer k-points, on the structure relaxed from parallel spins. With the full k-points, and relaxed only where that promised a gain, the best other state lies 3.1 meV per Y higher."]}}